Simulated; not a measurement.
{"material": "ZrO2, as a (001) film at -3% biaxial strain", "series": ["Fluorite oxides, in a cell of 32 formula units, as a (001) film at -3% strain: the host changes", "ZrO2, in a cell of 32 formula units, as a (001) film: the strain changes", "ZrO2, in a cell of 32 formula units, as a film at -3% strain: the film's plane changes"], "method": "Plane-wave PAW DFT in our DFT code, with static nuclei, in a neutral periodic cell of 32 formula units, Zr32O64. Structures were searched with the learned potential PET-MAD, which also proposed the steps, and relaxed on r²SCAN+rVV10's forces at the k-point (¼, ¼, ¼). Values in r²SCAN, PBEsol and LDA are each relaxed again in that functional, on its own lattice, and HSE06's are single points on the r²SCAN+rVV10 structures. Energies, gaps and charges are taken on four k-points that include Γ, after a search for lower electronic states, which also tries spin in the main method, and in the others if the gap is narrow. A gap is between the last filled and the first empty level there, a defect's included. The smooth cutoff is centred at 570 eV, or 510 eV in HSE06. The film is a bulk cell with no surfaces, whose plane is held at this strain from the same composition's stress-free polar phase (positive is tensile). It can stretch and shear out of that plane. The polar phase's long axis is a, its polar and spacer layers alternate along b, and its polar axis is c. Space groups are those of the pure oxides. The starting state was tested for a plateau by relaxing its atoms further, towards 0.001 eV/Å, and then its cell if they moved, and any fall of over 0.5 meV per formula unit was kept. The reversed states and any minimum on a route weren't tested so. The RPA (with screening to 400 eV) is a single point on r²SCAN's orbitals, with the r²SCAN+rVV10 structures folded back to their small cells (4×4×4 k-points for 12 atoms). Coordinations are Hoppe's effective ones, with their weighted bond lengths. Uniform reversal is a climbing elastic band on which the rows of anions along c are held in step, as is the ions' net shift along a and b. The atoms are otherwise free. A barrier is its top over the starting state. That top wasn't tested for a second unstable direction, so a lower way may lie beside it. The polarisation is half the charge that a reversal moves along c, by Berry phases. Those phases, and the images' and the reversed state's energies, are at (¼, ¼, ¼). The steepest slope is the field along c at which the band's own path would run downhill throughout. Nothing is relaxed in a field, so it only estimates the intrinsic coercive field. Real films switch by nuclei and moving walls, at lower fields. The free path holds no atoms, and its barrier depends on the cell's size. It was searched with PET-MAD, on which its way between the saddles rests. The other methods have only the saddle that is highest in the main one.", "known_errors": ["The checks against measurements give mean differences, for r²SCAN+rVV10 unless another method is named. Our marks were set beforehand. A value's is in brackets, and changes between compositions or stresses have to be within 50% of their size, with 80% going the right way.", "The polarisation by the tetragonal route, against spontaneous ones inferred from Y-doped HfO2 films: 12% off on 3 values (mark 20%). This met our marks.", "That polarisation, against √3 times the remanent one of (111) HfO2 films with Ce, Y or Zr: 2.1 times as large on 5 values (mark 20%); the changes are 46% off; 2 of 2 go the right way. This missed our marks. A remanent value counts only the part of a film that is polar and switches.", "The steepest slope of a uniform reversal's energy against its polarisation, on the route where it's least, against the coercive fields along c of (111) HfO2 films with Ce, Y or Zr: 7.7 times as large on 5 values (mark 50%). This missed our marks. Films switch by nuclei and moving walls.", "Barriers have no measured values. Other dopants weren't checked, nor the effects of vacancies or strain.", "VASP's r²SCAN+rVV10 differs by 4% on 22 barriers (of 74 meV per formula unit on average).", "In undoped crystals, on 24 barriers (of 106 meV per formula unit on average), the differences from the RPA are 5% for r²SCAN+rVV10, 7% for r²SCAN, 5% for PBEsol, 9% for LDA and 12% for HSE06.", "The free path is searched twice, the second time harder, and the lower sound one is kept. ", "Our DFT code warns that the Berry phases' mesh is coarse, but 2×2×4 k-points changed 15 polarisations by 0.3% at most.", "Another quasi-random arrangement of the dopants changed 48 uniform barriers by 11% on average, and 37 meV per formula unit at most."], "doubts": ["Some of these results are doubtful; see the notes after them."], "starting_state": {"r²SCAN+rVV10": {"a_b_c_A": [5.113, 4.909, 5.19], "volume_per_cation_site_A3": 32.57, "by_element": {"Zr": {"coordination": 6.8, "bond_A": 2.122, "bader_charge_e": 2.68}, "O": {"coordination": 3.4, "bond_A": 2.12, "bader_charge_e": -1.34}}, "mean_anion_shifts_from_fluorite_A": {"tetragonal_along_a": 0.342, "polar_along_c": 0.315, "antipolar_along_c": 0.313}, "mean_stress_in_the_plane_GPa": -15.3}, "gap_eV": {"r²SCAN+rVV10": 4.29, "HSE06": 5.42}}, "uniform_reversal": {"by the tetragonal structure": {"motion": "The threefold oxygens go back through their fluorite sites, and the same layers end polar.", "barrier_meV_per_formula_unit": {"r²SCAN+rVV10": 49.2, "r²SCAN": 48.1, "PBEsol": 44.8, "HSE06": 43.9, "RPA@r²SCAN": 48.0}, "polarisation_uC_per_cm2": {"r²SCAN+rVV10": 64.3, "r²SCAN": 62.9, "PBEsol": 64.4, "LDA": 64.9}, "steepest_slope_as_a_field_there_and_back_MV_per_cm": {"r²SCAN+rVV10": [12.6, 12.7], "r²SCAN": [12.4, 12.4], "PBEsol": [11.7, 11.7], "LDA": [12.1, 12.1]}, "reversed_state's_energy_meV_per_formula_unit": {"r²SCAN+rVV10": 0.0, "r²SCAN": 0.0, "PBEsol": 0.0, "LDA": 0.0}, "r²SCAN+rVV10": {"tetragonal_minimum": "yes", "anions'_mean_travel_against_the_cations_A": 0.63, "effective_charge_of_an_anion_over_that_travel_e": -2.08, "images": {"charge_switched_uC_per_cm2": [0.0, 8.4, 17.6, 30.2, 37.0, 47.6, 64.3, 80.7, 91.8, 98.4, 111.0, 120.2, 128.6], "energy_meV_per_formula_unit": [0.0, 9.4, 32.3, 49.3, 44.6, 26.0, 9.2, 25.8, 44.7, 49.3, 32.4, 9.5, 0.0], "largest_force_left_eV_per_A": 0.04}}, "top": {"r²SCAN+rVV10": {"a_b_c_A": [5.113, 4.909, 5.192], "volume_per_cation_site_A3": 32.58, "by_element": {"Zr": {"coordination": 6.6, "bond_A": 2.118, "bader_charge_e": 2.69}, "O": {"coordination": 3.3, "bond_A": 2.118, "bader_charge_e": -1.35}}, "mean_anion_shifts_from_fluorite_A": {"tetragonal_along_a": 0.279, "polar_along_c": 0.155, "antipolar_along_c": 0.114}, "mean_stress_in_the_plane_GPa": -16.1}, "gap_eV": {"r²SCAN+rVV10": 4.63, "HSE06": 5.77}}}, "with the layers changing roles": {"motion": "The spacer layers turn polar as the polar ones turn into spacers. Halfway is the Pbcn structure, or the tetragonal one where the antipolar shift vanishes.", "barrier_meV_per_formula_unit": {"r²SCAN+rVV10": 49.2, "r²SCAN": 48.1, "PBEsol": 44.8, "HSE06": 43.8, "RPA@r²SCAN": 48.0}, "polarisation_uC_per_cm2": {"r²SCAN+rVV10": 64.3, "r²SCAN": 62.9, "PBEsol": 64.4, "LDA": 64.9}, "steepest_slope_as_a_field_there_and_back_MV_per_cm": {"r²SCAN+rVV10": [12.6, 12.7], "r²SCAN": [12.3, 12.2], "PBEsol": [12.0, 12.1], "LDA": [12.4, 12.5]}, "reversed_state's_energy_meV_per_formula_unit": {"r²SCAN+rVV10": 0.0, "r²SCAN": 0.0, "PBEsol": 0.0, "LDA": 0.0}, "antipolar_shift_near_halfway_A": {"r²SCAN+rVV10": 0.0, "r²SCAN": 0.0, "PBEsol": 0.0, "LDA": 0.0}, "r²SCAN+rVV10": {"anions'_mean_travel_against_the_cations_A": 0.63, "effective_charge_of_an_anion_over_that_travel_e": -2.08, "images": {"charge_switched_uC_per_cm2": [0.0, 11.5, 21.3, 30.3, 42.7, 53.2, 65.3, 76.0, 86.7, 98.5, 107.7, 117.3, 128.6], "energy_meV_per_formula_unit": [0.0, 16.6, 40.6, 49.3, 35.8, 16.4, 9.2, 17.8, 36.9, 49.3, 39.9, 16.3, 0.0], "largest_force_left_eV_per_A": 0.03}}, "top": {"r²SCAN+rVV10": {"a_b_c_A": [5.113, 4.909, 5.191], "volume_per_cation_site_A3": 32.57, "by_element": {"Zr": {"coordination": 6.6, "bond_A": 2.118, "bader_charge_e": 2.69}, "O": {"coordination": 3.3, "bond_A": 2.118, "bader_charge_e": -1.35}}, "mean_anion_shifts_from_fluorite_A": {"tetragonal_along_a": 0.279, "polar_along_c": -0.155, "antipolar_along_c": 0.114}, "mean_stress_in_the_plane_GPa": -16.1}, "gap_eV": {"r²SCAN+rVV10": 4.63, "HSE06": 5.77}}}, "across the cation planes": {"motion": "The threefold oxygens go on through a plane of cations, by the Pbcm structure. That moves charge the opposite way to the other two routes.", "barrier_meV_per_formula_unit": {"r²SCAN+rVV10": 113.5, "PBEsol": 120.6, "HSE06": 139.8, "RPA@r²SCAN": 137.0}, "polarisation_uC_per_cm2": {"r²SCAN+rVV10": 63.4, "r²SCAN": 64.1, "PBEsol": 63.8, "LDA": 65.4}, "steepest_slope_as_a_field_there_and_back_MV_per_cm": {"r²SCAN+rVV10": [13.1, 13.1], "PBEsol": [13.9, 13.9]}, "reversed_state's_energy_meV_per_formula_unit": {"r²SCAN+rVV10": 0.0, "r²SCAN": 0.0, "PBEsol": 0.0, "LDA": 0.0}, "no_field": "In r²SCAN and LDA the band takes another way, or is too irregular for one.", "r²SCAN+rVV10": {"anions'_mean_travel_against_the_cations_A": 0.668, "effective_charge_of_an_anion_over_that_travel_e": -1.93, "images": {"charge_switched_uC_per_cm2": [0.0, 9.0, 20.4, 34.0, 48.5, 63.4, 78.2, 92.7, 106.3, 117.7, 126.7], "energy_meV_per_formula_unit": [0.0, 8.6, 33.8, 69.7, 101.0, 113.3, 101.0, 69.7, 33.7, 8.5, 0.0], "largest_force_left_eV_per_A": 0.03}}, "top": {"r²SCAN+rVV10": {"a_b_c_A": [5.113, 4.909, 5.154], "volume_per_cation_site_A3": 32.34, "by_element": {"Zr": {"coordination": 5.9, "bond_A": 2.093, "bader_charge_e": 2.67}, "O": {"coordination": 3.0, "bond_A": 2.08, "bader_charge_e": -1.33}}, "mean_anion_shifts_from_fluorite_A": {"tetragonal_along_a": 0.375, "polar_along_c": 0.644, "antipolar_along_c": 0.644}, "mean_stress_in_the_plane_GPa": -12.5}, "gap_eV": {"r²SCAN+rVV10": 4.22, "HSE06": 5.28}}}}, "easiest_uniform_route": {"r²SCAN+rVV10": "by the tetragonal structure or with the layers changing roles (within 2 meV)", "PBEsol": "by the tetragonal structure or with the layers changing roles (within 2 meV)", "HSE06": "with the layers changing roles or by the tetragonal structure (within 2 meV)", "RPA@r²SCAN": "by the tetragonal structure or with the layers changing roles (within 2 meV)"}, "lowest_free_path_found": {"search": "PET-MAD relaxed 14 paths, towards 3 reversed states. The one that was kept, by its r²SCAN+rVV10 top, began as the route across the cation planes, taken by single rows of oxygen. It has 6 high summits in PET-MAD, of which r²SCAN+rVV10 refined 3.", "barrier_meV_per_formula_unit": {"r²SCAN+rVV10": 26.8, "r²SCAN": 30.4, "PBEsol": 27.2, "LDA": 28.4, "HSE06": 35.0}, "PET-MAD": {"deepest_well_on_the_way_under_both_polar_states_meV_per_formula_unit": 38}, "r²SCAN+rVV10": {"barrier_eV_per_cell": 0.86, "barrier_over_the_lowest_uniform_one": 0.54, "rows_of_oxygen_at_the_top": {"under a fifth of the way": 0, "on their way": 3, "over four fifths of the way": 5}}, "top": {"r²SCAN+rVV10": {"a_b_c_A": [5.113, 4.909, 5.194], "angles_deg": [89.0, 89.8, 90.0], "volume_per_cation_site_A3": 32.58, "by_element": {"Zr": {"coordination": 6.6, "bond_A": 2.121, "bader_charge_e": 2.68}, "O": {"coordination": 3.3, "bond_A": 2.117, "bader_charge_e": -1.34}}, "mean_anion_shifts_from_fluorite_A": {"tetragonal_along_a": 0.33, "polar_along_c": 0.857, "antipolar_along_c": 0.852}, "mean_stress_in_the_plane_GPa": -13.2}, "gap_eV": {"r²SCAN+rVV10": 4.25, "HSE06": 5.37}}}, "changes": {"from": "ZrO2, as a (001) film at 0% biaxial strain", "the barrier to uniform reversal by the tetragonal structure, in meV per formula unit": {"r²SCAN+rVV10": 5.1, "r²SCAN": 5.7, "PBEsol": 1.1, "LDA": -3.0, "HSE06": 1.4, "RPA@r²SCAN": -0.1, "methods_agree_on_the_sign": "no"}, "the barrier to uniform reversal with the layers changing roles, in meV per formula unit": {"r²SCAN+rVV10": 5.1, "r²SCAN": 5.7, "PBEsol": 1.1, "LDA": -3.0, "HSE06": 1.4, "RPA@r²SCAN": -0.1, "methods_agree_on_the_sign": "no"}, "the barrier to uniform reversal across the cation planes, in meV per formula unit": {"r²SCAN+rVV10": -18.1, "PBEsol": -16.6, "HSE06": -27.0, "RPA@r²SCAN": -9.4, "methods_agree_on_the_sign": "yes among these, but there is no value in r²SCAN and LDA"}, "the barrier on the lowest free path found, in meV per formula unit": {"r²SCAN+rVV10": -6.8, "r²SCAN": -4.2, "PBEsol": -3.5, "LDA": -4.5, "HSE06": -2.9, "methods_agree_on_the_sign": "yes"}, "the polarisation that reverses by the tetragonal structure, in μC/cm²": {"r²SCAN+rVV10": 10.6, "r²SCAN": 11.2, "PBEsol": 9.9, "LDA": 8.5, "methods_agree_on_the_sign": "yes"}, "the polarisation that reverses across the cation planes, in μC/cm²": {"r²SCAN+rVV10": -3.0, "r²SCAN": -3.7, "PBEsol": -2.4, "LDA": -0.7, "methods_agree_on_the_sign": "yes"}}, "r²SCAN+rVV10_structure_at_the_top_by_the_tetragonal_structure": {"cell_A": [[10.225, 0.0, 0.0], [0.0, 9.818, 0.0], [-0.002, -0.004, 10.384]], "fractional_positions": {"Zr": "0.0084 0.0044 0.0102; 0.0084 0.0044 0.5102; 0.9916 0.2456 0.2603; 0.9916 0.2456 0.7603; 0.0084 0.5044 0.0102; 0.0084 0.5044 0.5102; 0.9916 0.7456 0.2603; 0.9916 0.7456 0.7603; 0.2416 0.0044 0.2603; 0.2416 0.0044 0.7603; 0.2584 0.2456 0.0103; 0.2584 0.2456 0.5103; 0.2416 0.5044 0.2603; 0.2416 0.5044 0.7603; 0.2584 0.7456 0.0103; 0.2584 0.7456 0.5103; 0.5084 0.0044 0.0102; 0.5084 0.0044 0.5102; 0.4916 0.2456 0.2603; 0.4916 0.2456 0.7603; 0.5084 0.5044 0.0102; 0.5084 0.5044 0.5102; 0.4916 0.7456 0.2603; 0.4916 0.7456 0.7603; 0.7416 0.0044 0.2603; 0.7416 0.0044 0.7603; 0.7584 0.2456 0.0103; 0.7584 0.2456 0.5103; 0.7416 0.5044 0.2603; 0.7416 0.5044 0.7603; 0.7584 0.7456 0.0103; 0.7584 0.7456 0.5103", "O": "0.1417 0.1366 0.1392; 0.1083 0.1365 0.3892; 0.1417 0.1366 0.6392; 0.1083 0.1365 0.8892; 0.0870 0.3921 0.1612; 0.1629 0.3921 0.4112; 0.0870 0.3921 0.6612; 0.1629 0.3921 0.9112; 0.1417 0.6366 0.1392; 0.1083 0.6365 0.3892; 0.1417 0.6366 0.6392; 0.1083 0.6365 0.8892; 0.0870 0.8921 0.1612; 0.1629 0.8921 0.4112; 0.0870 0.8921 0.6612; 0.1629 0.8921 0.9112; 0.3917 0.1134 0.1392; 0.3583 0.1134 0.3892; 0.3917 0.1134 0.6392; 0.3583 0.1134 0.8892; 0.3370 0.3578 0.1612; 0.4129 0.3578 0.4112; 0.3370 0.3578 0.6612; 0.4129 0.3578 0.9112; 0.3917 0.6134 0.1392; 0.3583 0.6134 0.3892; 0.3917 0.6134 0.6392; 0.3583 0.6134 0.8892; 0.3370 0.8578 0.1612; 0.4129 0.8578 0.4112; 0.3370 0.8578 0.6612; 0.4129 0.8578 0.9112; 0.6417 0.1366 0.1392; 0.6083 0.1365 0.3892; 0.6417 0.1366 0.6392; 0.6083 0.1365 0.8892; 0.5870 0.3921 0.1612; 0.6629 0.3921 0.4112; 0.5870 0.3921 0.6612; 0.6629 0.3921 0.9112; 0.6417 0.6366 0.1392; 0.6083 0.6365 0.3892; 0.6417 0.6366 0.6392; 0.6083 0.6365 0.8892; 0.5870 0.8921 0.1612; 0.6629 0.8921 0.4112; 0.5870 0.8921 0.6612; 0.6629 0.8921 0.9112; 0.8917 0.1134 0.1392; 0.8583 0.1134 0.3892; 0.8917 0.1134 0.6392; 0.8583 0.1134 0.8892; 0.8370 0.3578 0.1612; 0.9129 0.3578 0.4112; 0.8370 0.3578 0.6612; 0.9129 0.3578 0.9112; 0.8917 0.6134 0.1392; 0.8583 0.6134 0.3892; 0.8917 0.6134 0.6392; 0.8583 0.6134 0.8892; 0.8370 0.8578 0.1612; 0.9129 0.8578 0.4112; 0.8370 0.8578 0.6612; 0.9129 0.8578 0.9112"}}, "notes_on_the_results": {"doubts": ["In r²SCAN the band across the cation planes settled on another way than in r²SCAN+rVV10, so its top (102.0 meV per formula unit) isn't counted as this route's barrier.", "In LDA the band across the cation planes settled on another way than in r²SCAN+rVV10, so its top (97.7 meV per formula unit) isn't counted as this route's barrier.", "In PET-MAD the free path passes through a structure 38 meV per formula unit below both polar states. The barrier that is given counts from the start, and the climb out of that structure is larger."]}, "run_times": ["tighter r²SCAN+rVV10 relaxations of the phases in our DFT code, 6 runs (96 atoms): 40 to 62 s each on 8 vCPUs (AMD EPYC).", "one route's r²SCAN+rVV10 relaxations and elastic bands in our DFT code, with starts and steps from PET-MAD, 3 runs (96 atoms): 603 to 709 s each on 4 vCPUs (AMD EPYC).", "a search for paths with PET-MAD, and its r²SCAN+rVV10 saddles in our DFT code (96 atoms): 1,006 s on 8 vCPUs (AMD EPYC).", "a search for paths with PET-MAD, and its r²SCAN+rVV10 saddles in our DFT code (96 atoms): 949 s on 16 vCPUs (AMD EPYC).", "r²SCAN+rVV10 single points in our DFT code, with a search for lower electronic states and Bader charges (96 atoms): 832 s on 8 vCPUs (AMD EPYC).", "the phases, bands and saddle relaxed again in r²SCAN, in our DFT code, with steps from PET-MAD (96 atoms): 1,913 s on 8 vCPUs (AMD EPYC).", "tighter r²SCAN relaxations of the phases in our DFT code (96 atoms): 150 s on 8 vCPUs (AMD EPYC).", "r²SCAN single points in our DFT code, with a search for lower electronic states (96 atoms): 237 s on 16 vCPUs (AMD EPYC).", "the phases, bands and saddle relaxed again in PBEsol, in our DFT code, with steps from PET-MAD (96 atoms): 1,039 s on 4 vCPUs (AMD EPYC).", "tighter PBEsol relaxations of the phases in our DFT code (96 atoms): 281 s on 8 vCPUs (Intel Xeon).", "PBEsol single points in our DFT code, with a search for lower electronic states (96 atoms): 122 s on 8 vCPUs (AMD EPYC).", "the phases, bands and saddle relaxed again in LDA, in our DFT code, with steps from PET-MAD (96 atoms): 1,051 s on 8 vCPUs (AMD EPYC).", "tighter LDA relaxations of the phases in our DFT code (96 atoms): 463 s on 8 vCPUs (Intel Xeon).", "LDA single points in our DFT code, with a search for lower electronic states (96 atoms): 46 s on 16 vCPUs (AMD EPYC).", "HSE06 single points in our DFT code, with a search for lower electronic states (96 atoms): 63 s on one H200.", "single point with r²SCAN, then the RPA, in our DFT code, 6 runs (12 atoms): 14 to 24 s each on one H200.", "single point with r²SCAN, then the RPA, in our DFT code (12 atoms): 16 s on one H100.", "r²SCAN+rVV10 single points in our DFT code, with a search for lower electronic states and Berry phases (96 atoms): 1,036 s on 8 vCPUs (AMD EPYC).", "r²SCAN single points in our DFT code, with a search for lower electronic states and Berry phases (96 atoms): 716 s on 16 vCPUs (AMD EPYC).", "PBEsol single points in our DFT code, with a search for lower electronic states and Berry phases (96 atoms): 153 s on 16 vCPUs (AMD EPYC).", "LDA single points in our DFT code, with a search for lower electronic states and Berry phases (96 atoms): 183 s on 16 vCPUs (AMD EPYC)."]}